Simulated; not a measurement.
{"formula": "AgAu7Al2", "space_group": "I4/mmm", "property": "band gap", "method": {"name": "HSE06, without phonons or spin–orbit coupling", "program": "dft", "known_error": "In our tests HSE06 closed several narrow gaps, of up to 0.3 eV, and an optical one of 0.75 eV. A zero can also be false where the real crystal has a lower symmetry."}, "structure": {"cell": {"a": 4.254, "c": 19.924}, "sites": [["Ag", "2a", 0, 0, 0], ["Au", "2b", 0, 0, 0.5], ["Au", "4d", 0, 0.5, 0.25], ["Au", "8g", 0, 0.5, 0.1004], ["Al", "4e", 0, 0, 0.3262]], "relaxed_in": "r²SCAN", "starting_structure": "a calculated one from the Alexandria database"}, "values": {"band_gap_eV": 0.0, "band_gap_with_spin_orbit_eV": null}, "ground_state": {"method": "r²SCAN", "program": "dft", "energy_above_hull_meV_per_atom": 8, "band_gap_eV": 0.0, "band_gap_with_spin_orbit_eV": 0.0, "magnetic_order": "none"}, "notes_on_the_results": {"notes": ["HSE06 with spin–orbit coupling wasn't run, since so plain a metal would have no gap with it either."]}, "run_times": {"this_property": ["HSE06 single point with band energies (10 atoms, 147 k-points, bands at 6 k-points): 3.0 min on 16 vCPUs (AMD EPYC)."]}}